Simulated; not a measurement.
{"formula": "Pd6Bi", "space_group": "R-3m", "property": "relaxed structure and formation energy", "method": {"name": "r²SCAN", "program": "dft", "known_error": "On alloys and other crystals with few anions or none in our tests, it missed measured formation enthalpies by 0.05 eV per atom and volumes by 1.5% on average. Its competing phases and elements may have used any of our builds. Put on one zero, their energies agreed within 0.13 meV per atom in nine of ten, but about one magnetic run in fifty ended in another state."}, "notes": ["A learned potential took the relaxation's first steps, and DFT finished it. No distortion of lower symmetry was looked for, except any that an order of spins or orbitals brings, so the crystal may be unstable against one.", "The values with spin–orbit coupling rest on a further run, with no atom moved. All the others leave it out. In our tests on four compounds of Pb, formation energies lay 0.12 eV per atom below measured enthalpies on average without the coupling, and 0.03 below with it.", "The hull is built from a list of measured and predicted phases of these elements, in the same method. Most of those were relaxed by a learned potential and then loosely by DFT, which in a few left the potential's cell as it was.", "In our tests the cohesive energies of 22 transition metals missed by 0.4 eV per atom on average, and a compound carries its elements' errors in proportion.", "Without spin–orbit coupling, which lowers free atoms of Tl, Pb, Bi and Po, the cohesive energy is too high.", "The states at the Fermi level are averaged over about 0.1 eV.", "A label such as Pd1 counts that element's sites, in the structure's order.", "The formation energy is relative to fcc Pd (ferromagnetic in r²SCAN, unlike the real metal; the moments lower that metal by about 10 meV per Pd atom) and rhombohedral Bi."], "caution": "Some of these results are doubtful; see the notes after them.", "structure": {"cell": {"a": 4.513, "c": 19.33}, "sites": [["Pd", "6c", 0, 0, 0.1424], ["Pd", "6c", 0, 0, 0.2854], ["Pd", "6c", 0, 0, 0.4325], ["Bi", "3a", 0, 0, 0]], "relaxed_in": "r²SCAN", "before_relaxation": {"source": "a calculated one from the Alexandria database", "space_group": "R-3m", "cell": {"a": 4.553, "c": 19.536}, "sites": [["Pd", "6c", 0, 0, 0.143], ["Pd", "6c", 0, 0, 0.2861], ["Pd", "6c", 0, 0, 0.4327], ["Bi", "3a", 0, 0, 0]]}}, "values": {"formation_energy_eV_per_atom": -0.13, "energy_above_hull_meV_per_atom": 41, "cohesive_energy_eV_per_atom": 3.97, "band_gap_eV": 0.0, "states_at_fermi_level_per_eV_per_atom": 0.5, "unenhanced_sommerfeld_coefficient_mJ_per_K2_per_mol_of_atoms": 1.18, "density_g_per_cm3": 12.38, "volume_Å3_per_atom": 16.23, "magnetic_order": "none", "formation_energy_with_spin_orbit_eV_per_atom": -0.097, "band_gap_with_spin_orbit_eV": 0.0, "states_at_fermi_level_with_spin_orbit_per_eV_per_atom": 0.53, "dimensions_of_bonding": 3, "is_polar": false, "nearest_neighbours_Å": {"Pd–Pd": 2.61, "Pd–Bi": 2.75}, "neighbours": {"Pd1": "13 Pd (7 at 2.74 to 2.77 and 6 at 3.15 to 3.18 Å) and 1 Bi at 2.75 Å", "Pd2": "11 Pd at 2.76 to 3.20 Å and 3 Bi at 2.77 Å", "Pd3": "11 Pd at 2.61 to 3.15 Å and 3 Bi at 3.23 Å", "Bi": "14 Pd (2 at 2.75, 6 at 2.77 and 6 at 3.23 Å)"}, "lowest_mixture_of_other_formulas": [{"formula": "Pd13Bi2", "space_group": "P-1", "share_of_atoms": 0.714, "formation_energy_eV_per_atom": -0.161, "structure_is_from": "our own calculations"}, {"formula": "Pd5Bi", "space_group": "C2/m", "share_of_atoms": 0.286, "formation_energy_eV_per_atom": -0.195, "structure_is_from": "Alexandria"}], "energy_above_that_mixture_meV_per_atom": 41}, "notes_on_the_results": {"notes": ["In a separate calculation of its elastic constants at 0 K, a strain lowered the structure's energy, so it came out mechanically unstable. These values are for it undistorted.", "Learned potentials relaxed some other structures of this formula and put them higher, and DFT didn't calculate them. The nearest is in space group P2_1/c, and is estimated to lie about 95 meV per atom higher.", "The relaxed crystal is itself among the listed phases, one from Alexandria.", "No lower state came from starting with parallel spins."]}, "run_times": {"relaxation_and_ground_state": ["The learned potential PET-MAD, first guess at the structure, which DFT may not use (7 atoms): 11 s on 4 vCPUs (AMD EPYC).", "r²SCAN single point, 5 runs (7 atoms): from 5 s (320 k-points, light settings) to 14 s (864 k-points) on 4 vCPUs (AMD EPYC), summing to 47 s.", "r²SCAN relaxation (7 atoms, 320 k-points, 5 steps): 11 s on 4 vCPUs (AMD EPYC).", "r²SCAN single point with band energies (7 atoms, 392 k-points, bands at 213 k-points): 22 s on 4 vCPUs (AMD EPYC).", "r²SCAN single point with density of states (7 atoms, 196 k-points, 1,568-point k-mesh for the density of states): 15 s on 4 vCPUs (AMD EPYC).", "r²SCAN+SOC single point with density of states (7 atoms, 196 k-points, 1,568-point k-mesh for the density of states): 18 s on 16 vCPUs (AMD EPYC).", "Together these used 12 vCPU-minutes."]}}